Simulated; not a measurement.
{"formula": "K4SnBr6", "space_group": "R-3c", "property": "Mössbauer parameters", "of": {"nucleus": "119Sn"}, "method": {"name": "r²SCAN+rVV10", "program": "dft", "known_error": "In our tests its isomer shifts missed 27 measured ones by 0.12 mm/s on average, and its splittings were typically a quarter off, and too large for tin(II)."}, "notes": ["The parameters are for atoms at rest. Velocities are for the γ ray of 23.87 keV. The splitting has the sign of eQVzz, for the excited level's tabulated quadrupole moment Q of −132 mb (Stone, IAEA, INDC(NDS)-0833, 2021).", "The isomer shift is against CaSnO₃ or SnO₂, from the density at the nucleus by a straight line that is fitted to the measured shifts of 27 sites. How well it ranks similar crystals hasn't been tested.", "Spin–orbit coupling is left out, which can move the gradients at and beside Sn. In our tests it moved some heavy elements' by next to nothing, and Bi's in Bi₂Se₃ by over half.", "The remaining notes are on the crystal's structure and ground state.", "The gap of a halide in r²SCAN+rVV10 is typically 25 to 35% too narrow, by our tests.", "With spin–orbit coupling a gap in r²SCAN+rVV10 is usually too narrow, so it needn't be nearer the real one than the gap without."], "structure": {"cell": {"a": 12.849, "c": 15.661}, "sites": [["K", "6a", 0, 0, 0.25], ["K", "18e", 0.3847, 0, 0.25], ["Sn", "6b", 0, 0, 0], ["Br", "36f", 0.0346, 0.2017, 0.3903]], "relaxed_in": "r²SCAN+rVV10", "starting_structure": "a calculated one from the Alexandria database"}, "values": {"sites": {"Sn": {"isomer_shift_mm_per_s": 4.23, "quadrupole_splitting_mm_per_s": 0.05, "Vzz_1e21_V_per_m2": -0.66, "asymmetry": 0, "Vzz_axis": "along c"}}}, "ground_state": {"method": "r²SCAN+rVV10", "program": "dft", "energy_above_hull_meV_per_atom": 15, "magnetic_order": "none"}, "notes_on_the_results": {"notes": ["By Löwdin's projections, Sn's valence shell holds 1.93 s and 1.55 p electrons, of which the p orbital along the axis of Vzz holds 0.52 electrons, and the two across it 0.51 each on average. These counts move charge from anions to cations, so they compare only between sites with like neighbours, and to about 0.03 electron. In our tests an imbalance of under 0.2 electron followed the gradient poorly. In a few test crystals an s electron was worth about +3.6 mm/s of shift, and a p electron −0.4."]}, "run_times": {"this_property": ["r²SCAN+rVV10 single point with electric field gradients (22 atoms, 54 k-points): 7 s on 16 vCPUs (AMD EPYC).", "r²SCAN+rVV10 single point (22 atoms, 54 k-points): 12 s on 16 vCPUs (Intel Xeon).", "Together these used 5.1 vCPU-minutes."]}}